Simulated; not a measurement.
{"formula": "NdP5", "space_group": "P2_1/m", "property": "electric field gradients and quadrupole couplings", "method": {"name": "r²SCAN", "program": "our DFT code", "known_error": "In our tests on 74 crystals, 83 quadrupole couplings of various elements lay typically 10% from the measured ones, and within 25% four times in five, though small ones can be far off."}, "notes": ["The gradients are for atoms at rest. Vzz is the tensor's principal value of largest size. A site's number counts its element's sites in the structure's order.", "The remaining notes are on the crystal's structure and ground state.", "Nd is calculated as trivalent, with its 4f electrons held in the core, so their moment and levels are left out. Its PAW file is pslibrary's, regenerated with an added f projector that was set by agreement with VASP."], "caution": "The crystal's structure or ground state is in some doubt; see the notes after the results.", "structure": {"cell": {"a": 5.06, "b": 9.58, "c": 5.471, "beta": 102.19}, "sites": [["Nd", "2e", 0.0084, 0.25, 0.3491], ["P", "2e", 0.2924, 0.25, 0.9011], ["P", "4f", 0.2946, 0.5303, 0.4014], ["P", "4f", 0.3858, 0.5901, 0.0481]], "relaxed_in": "r²SCAN", "starting_structure": "a calculated one from the Materials Project"}, "values": {"sites": {"Nd": {"Vzz_1e21_V_per_m2": null}, "P1": {"Vzz_1e21_V_per_m2": -11.2, "asymmetry": 0.5, "Vzz_axis": "along c"}, "P2": {"Vzz_1e21_V_per_m2": -10.4, "asymmetry": 0.76, "Vzz_axis": "at 90° to its shortest bond (to P)"}, "P3": {"Vzz_1e21_V_per_m2": -8.26, "asymmetry": 0.13, "Vzz_axis": "at 61° to its shortest bond (to P)"}}}, "ground_state": {"method": "r²SCAN", "program": "our DFT code", "energy_above_hull_meV_per_atom": 0, "magnetic_order_without_4f_moments": "none"}, "notes_on_the_results": {"notes": ["In 10²¹ V/m², Vzz comes out as +9.21 (asymmetry 0.37) at Nd. That isn't given as a value, since the 4f electrons are frozen as a round shell, which leaves out their own gradient.", "By Löwdin's projections, P1's p orbital along the axis of Vzz holds 1.55 electrons, and the two across it 1.04 each on average; P2's p orbital along the axis of Vzz holds 1.53 electrons, and the two across it 1.04 each on average; P3's p orbital along the axis of Vzz holds 1.36 electrons, and the two across it 0.99 each on average. These counts move charge from anions to cations, so they compare only between sites with like neighbours, and to about 0.03 electron. In our tests such counts followed large changes of a gradient, but not always those of about 10%.", "The remaining notes are on the crystal's structure and ground state.", "In r²SCAN, a gap as narrow as this crystal's is often half the real one, or less."]}, "run_times": {"this_property": ["Our DFT code, r²SCAN single point with electric field gradients (12 atoms, 168 k-points): 14 s on 4 vCPUs (AMD EPYC).", "Our DFT code, r²SCAN single point (12 atoms, 168 k-points): 21 s on 4 vCPUs (AMD EPYC).", "Together these used 2.3 vCPU-minutes."]}}